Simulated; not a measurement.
{"step": "acac* + NH3* → Hacac* + NH2*", "abbreviations": {"Hacac": "acetylacetone (enol), C5H8O2", "acac": "acetylacetonate, C5H7O2"}, "face": "Ru(0001)", "about": "Part of a network of reactions for the thermal atomic layer deposition of Ru on itself. The slab was cut from the crystal at rev-vdW-DF2's lattice (a = 2.711, c = 4.276 Å), and is 6.4 Å thick, with its lowest 50% of atoms held. In rev-vdW-DF2's tests of this slab with Cl, CO and an adatom, a finer k-mesh than the energies' moved an energy of adsorption by up to 0.01 eV (0.5%), a wider cell (where the site was the same) by 0.01 eV (0.6%), and more held layers by 0.07 eV (3.3%), where the percentages are of those energies' mean size.", "method": "Plane-wave PAW DFT in our DFT code. rev-vdW-DF2 made the structures and vibrations, from starts that learned potentials proposed, and r²SCAN+rVV10, optB88-vdW and RPBE are single points on those structures. optB88-vdW is close kin to rev-vdW-DF2, so their agreement shows little, and RPBE has no dispersion, so it binds large fragments too weakly. A star marks what is adsorbed. Each fragment is alone in its cell on a clean face, where a film that grows is crowded and rough. Energies are electronic, with no zero-point energy unless they say so. The slab is Ru64, with its lowest 32 atoms held, in a cell of 1.02 nm² by 25 Å, with a dipole correction. Its k-mesh is 2×2 shifted for structures and 3×3 shifted for energies, which are extrapolated from a Gaussian smearing of 0.2 eV. Each energy had a search for lower electronic states. rev-vdW-DF2's also tested for a magnet, and the other methods have spin only where it found one. Wavenumbers are with the slab held still, so by the reduced mass the stretch of a bond to one of its atoms is too low, by up to about half where that atom is much the lighter. Reactants and products are each at their lowest found, and apart, from runs that aren't among those timed here. Atoms count as bonded within 1.22 times the sum of their covalent radii plus 0.1 Å, and hollows of different stacking aren't told apart.", "search": "The learned potential PET-MAD began 18 scans and 40 guesses with the bonds half made, and refined the lowest, which it also tried at 24 other places. Another learned potential climbed from 32 copies of the lowest tops. DFT tried 4 of the lowest paths, and a lower one may exist. Moves between sites and conformers are taken to be faster than the step. One calculator jumped between all these structures, which is the likely cause of any warning on its trajectory's energy.", "known_errors": ["Against 15 barriers of small molecules on Ru, Rh, Ir and NiAl, derived from measurements (three are those of functionals that match molecular beams, one of them RPBE), the mean absolute error was 0.41 eV (46% of the mean size) in rev-vdW-DF2, 0.50 (55%) in r²SCAN+rVV10, 0.35 (39%) in optB88-vdW and 0.16 (18%) in RPBE. On average rev-vdW-DF2 put the 7 from the gas 0.56 eV (77%) too low, the 5 splittings on the surface 0.29 eV (31%) too low and the 3 recombinations 0.28 eV (22%) too high. In rev-vdW-DF2, 29 differences between them of over 0.2 eV (0.87 on average) were 58% off, and 86% had the right sign. So rev-vdW-DF2 missed our pass mark (0.2 eV and 25%, with differences under 50% off and 85% right in sign). RPBE met it. Trends between faces are barely tested. No measured case had a halogen, a precursor or a large ligand, or was on Mo or a silicide.", "A random 162 steps were searched again on PET-MAD alone, about three times as hard and from another seed. In rev-vdW-DF2 its top was over 0.1 eV lower (about 14% of a typical barrier) in 24, and that much higher in 11. Only 10 of the lower ones were converged saddles that lead to the products, and those were at most 0.5 eV lower.", "As a test of the program alone, VASP made r²SCAN+rVV10 single points on the same structures for 1099 steps of smaller fragments without spin. Its barriers differed from our DFT code's by a mean 0.004 eV (0.6% of their mean size), and by at most 0.03."], "outcome": "The top is a saddle that was converged on DFT's forces, with a negative curvature along its mode. DFT relaxations from its two sides gave the structures before and after it. Those could stop at 0.05 eV/Å, so either may be a shelf and no true minimum.", "top_above_the_reactants_eV": {"rev-vdW-DF2": 1.04, "r²SCAN+rVV10": 1.08, "optB88-vdW": 1.03, "RPBE": 1.14, "range": "0.11 eV, 10% of their mean size (0.05 eV without RPBE)"}, "reaction_energy_eV": {"rev-vdW-DF2": 0.41, "r²SCAN+rVV10": 0.44, "optB88-vdW": 0.43, "RPBE": 0.47, "range": "0.06 eV, 14% of their mean size (0.03 eV without RPBE)", "signs": "agree"}, "rates": {"about": "By transition-state theory, at kT/h over the highest in free energy of the top and the two sides, with no tunnelling, diffusion or count of equivalent paths. Where two fragments meet, a constant is per site, and is to be multiplied by both coverages. The adsorbate's atoms vibrate harmonically on a rigid slab, with imaginary modes and those under 50 cm⁻¹ raised to that, which understates the entropy of what is loosely bound.", "°C": [200, 300, 400], "forward": {"rev-vdW-DF2_zero_point_change_to_the_top_eV": -0.08, "rev-vdW-DF2_prefactor_over_the_top_at_300_°C_per_s": "8.4e+11", "log10_rate_constant_per_s": {"rev-vdW-DF2": [1.7, 3.4, 4.7], "r²SCAN+rVV10": [1.2, 3.1, 4.4], "optB88-vdW": [1.7, 3.5, 4.8], "RPBE": [0.6, 2.6, 4.0], "range": [1.1, 0.9, 0.8], "range_without_RPBE": [0.5, 0.4, 0.4]}}, "backward": {"rev-vdW-DF2_zero_point_change_to_the_top_eV": -0.04, "rev-vdW-DF2_prefactor_over_the_top_at_300_°C_per_s": "6.8e+12", "log10_rate_constant_per_s": {"rev-vdW-DF2": [6.5, 7.6, 8.4], "r²SCAN+rVV10": [6.3, 7.5, 8.3], "optB88-vdW": [6.8, 7.9, 8.7], "RPBE": [6.1, 7.3, 8.2], "range": [0.7, 0.6, 0.5], "range_without_RPBE": [0.5, 0.4, 0.4]}}}, "in_rev-vdW-DF2": {"apart": {"acac*": "C to 1 Ru (×2); O to 2 Ru (×2); C to 2 Ru", "NH3*": "N to 1 Ru", "Hacac*": "C to 1 Ru (×3); O to 1 Ru (×2)", "NH2*": "N to 2 Ru"}, "along_the_path": {"before": {"eV_against_the_top_on_the_structures_mesh": -1.09, "parting_N15–H18_Å": 1.03, "forming_O14–H18_Å": 1.86, "bonded": "C to 1 Ru (×2); O to 2 Ru (×2); C to 2 Ru; N to 1 Ru"}, "top": {"eV_against_the_top_on_the_structures_mesh": 0.0, "parting_N15–H18_Å": 1.87, "forming_O14–H18_Å": 1.01, "bonded": "C to 1 Ru (×3); O to 2 Ru; O to 1 Ru; N to 1 Ru"}, "after": {"eV_against_the_top_on_the_structures_mesh": -0.64, "parting_N15–H18_Å": 2.98, "forming_O14–H18_Å": 1.02, "bonded": "C to 1 Ru (×3); O to 1 Ru (×2); N to 2 Ru"}}, "at_the_top": {"bonds_to_the_slab_Å": {"C5–Ru(s)": [2.19], "O6–Ru(s)": [2.11, 2.32], "C7–Ru(s)": [2.36], "C9–Ru(s)": [2.19], "O14–Ru(s)": [2.23], "N15–Ru(s)": [2.05]}, "own_bonds_Å": {"C1–C5": 1.52, "C5–O6": 1.4, "C5–C7": 1.47, "C7–C9": 1.44, "C9–C10": 1.51, "C9–O14": 1.44}, "bader_charge_e": -1.07, "bader_charges_e": {"C1": 0.03, "C5": 0.41, "O6": -1.01, "C7": -0.12, "C9": 0.33, "C10": 0.04, "O14": -1.07, "N15": -1.09}, "work_function_eV": {"clean": 5.3, "with_it": 4.24}, "d_band_centre_of_the_bonded_atoms_when_clean_eV": -1.46, "largest_move_of_a_slab_atom_Å": 0.12, "wavenumbers_cm-1": "195i 82 103 133 165 178 198 207 234 265 270 302 311 361 386 435 442 475 502 543 563 631 724 727 801 852 858 922 990 996 1006 1031 1069 1144 1188 1254 1343 1353 1391 1402 1410 1422 1425 1467 2886 2899 2904 2938 2970 3017 3018 3038 3281 3415", "structure_Å": "C1 0.00 0.00 3.06; H2 0.28 0.44 4.04; H3 0.80 -0.70 2.75; H4 -0.93 -0.57 3.18; C5 -0.16 1.10 2.03; O6 1.04 1.75 1.74; C7 -1.36 1.94 2.17; H8 -2.19 1.39 2.63; C9 -1.62 3.36 2.15; C10 -2.78 3.86 2.99; H11 -3.11 4.85 2.63; H12 -3.63 3.17 2.93; H13 -2.46 3.97 4.04; O14 -0.63 4.40 2.14; N15 2.18 4.42 1.97; H16 2.28 3.44 2.25; H17 2.75 5.00 2.59; H18 0.35 4.17 2.25; Ru(s) -0.78 0.40 0.05; Ru(s) 1.95 0.44 0.05; Ru(s) 0.65 2.71 -0.10; Ru(s) -2.10 2.79 0.10; Ru(s) -0.74 5.10 0.02; Ru(s) 1.98 5.09 0.04"}}, "notes_on_the_results": {"doubts": ["The minimum just before the top, with the reactants side by side, lies 0.14 eV below them apart, so the barrier from there is that much higher."]}, "run_times": ["a search for a fragment's poses with the learned potential PET-MAD (78 atoms): 223 s on 16 vCPUs (AMD EPYC).", "a search for a step's saddles with the learned potential PET-MAD (82 atoms): 1,144 s on 16 vCPUs (AMD EPYC).", "rev-vdW-DF2 search for a saddle and its ends in our DFT code, with the learned potential PET-MAD choosing the steps, 2 runs (82 atoms): 560 to 1,118 s each on 16 vCPUs (AMD EPYC).", "rev-vdW-DF2 relaxation of a slab in our DFT code (64 atoms): 29 s on 16 vCPUs (AMD EPYC).", "rev-vdW-DF2 single point on a slab in our DFT code, with a search for lower electronic states, 3 runs (64 to 82 atoms): 18 to 319 s each on 16 vCPUs (AMD EPYC).", "r²SCAN+rVV10 single point on a slab in our DFT code, with a search for lower electronic states, 2 runs (64 to 82 atoms): 115 to 196 s each on 16 vCPUs (AMD EPYC).", "optB88-vdW single point on a slab in our DFT code, with a search for lower electronic states, 2 runs (64 to 82 atoms): 35 to 101 s each on 16 vCPUs (AMD EPYC).", "RPBE single point on a slab in our DFT code, with a search for lower electronic states, 2 runs (64 to 82 atoms): 31 to 69 s each on 16 vCPUs (AMD EPYC).", "searches for saddles and their ends with a learned potential, and not DFT (82 atoms): 27 s on one shared H100.", "rev-vdW-DF2 force constants of an adsorbate by finite differences in our DFT code, 3 runs (82 atoms): 774 to 850 s each on 16 vCPUs (AMD EPYC)."]}